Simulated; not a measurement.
{"formula": "Rb2LiNp2S6", "space_group": "C2/m", "property": "orbital make-up of the electronic states", "method": {"name": "r²SCAN+rVV10, with Löwdin's projections of the states", "program": "our DFT code", "known_error": "In our tests on 61 crystals, our DFT code and VASP agreed within 0.05 eV on a centre and 1 point on a share nine times in ten, but another choice of orbitals often changes a share by 10 to 60% of itself, and typically moves a centre by 0.1 eV, or by 0.3 for an early metal's d and 0.7 for a metal's p."}, "notes": ["Our DFT code projects the states on free atoms' orbitals, made orthogonal by Löwdin's method, and our own script averages over energy, so counts and shares are approximate.", "A shell's centre is the mean energy of the middle 80% of its filled states, over all its element's atoms, and its marks are the means around their 10% and 90% points. Its count includes its share of the bonds, so a formally empty shell has one too.", "Energies are from the valence-band top, and states are counted down to −12 eV, or −17 for Rb 4p, Np 6d and S 3p. A shell may have gaps between its marks, so its centre is a mean and needn't be a level. Weight in a distant band can pull a mark far out, and the centre too.", "In reality the 5f states of Np are much changed by spin–orbit coupling and by correlation, which are left out, so their figures are only a rough guide.", "The shares of the highest filled and the lowest empty state are means over any states that are degenerate with them. Those within 0.3 eV can differ, since a flatter band nearby can outweigh that state.", "The rest of the states lies in shells that aren't named, such as most elements' outer s, or in no orbital, as between the atoms. Most metals' empty p shells aren't projected on, so their neighbours' counts and shares take in part of that weight.", "The d shell of Np is wide enough to take in part of the neighbours' states, so its weight in the filled states can be too high.", "These states are calculated without spin–orbit coupling, which would split Rb 4p.", "The remaining notes are on the crystal's structure and ground state.", "A partly filled 5f shell has several states in r²SCAN, and a calculation can end in one that is up to 0.1 eV per atom above the lowest, with another gap and another ranking of the magnetic orders.", "The ground state's moments on neptunium are the spins alone, without the orbital moments that spin–orbit coupling brings. The real moments on neptunium, and their order, may be quite different, or they may vanish.", "r²SCAN puts the filled 5f levels of neptunium too high and the empty ones too low, so the real gap may be much wider than r²SCAN's.", "r²SCAN+rVV10 can choose the wrong magnetic order, or give one to a crystal that really has none."], "structure": {"cell": {"a": 6.926, "b": 11.821, "c": 7.935, "beta": 105.5}, "sites": [["Rb", "4g", 0, 0.1581, 0], ["Li", "2c", 0, 0, 0.5], ["Np", "4h", 0, 0.3326, 0.5], ["S", "4i", 0.2912, 0, 0.3187], ["S", "8j", 0.2306, 0.1753, 0.6866]], "relaxed_in": "r²SCAN+rVV10", "starting_structure": "a calculated one from the Alexandria database"}, "values": {"filled_shells": {"Rb 4p": {"electrons_per_atom": 6.0, "centre_eV": -10.7, "lower_mark_eV": -11.3, "upper_mark_eV": -10.5}, "Np 6d": {"electrons_per_atom": 2.5, "centre_eV": null, "lower_mark_eV": null, "upper_mark_eV": -1.7}, "Np 5f": {"electrons_per_atom": 3.9, "centre_eV": -1.06, "lower_mark_eV": -2.2, "upper_mark_eV": -0.3}, "S 3p": {"electrons_per_atom": 4.6, "centre_eV": -2.07, "lower_mark_eV": -3.2, "upper_mark_eV": -1.1}}, "shares_within_0.3_eV_of_the_valence_band_top_percent": {"Np 5f": 62, "S 3p": 30, "Np 6d": 5, "the rest": 3}, "shares_within_0.3_eV_of_the_conduction_band_bottom_percent": {"Np 5f": 71, "S 3p": 25, "Np 6d": 2, "the rest": 3}, "shares_of_the_highest_filled_state_percent": {"Np 5f": 61, "S 3p": 28, "Np 6d": 8, "the rest": 4}, "shares_of_the_lowest_empty_state_percent": {"Np 5f": 54, "S 3p": 40, "Np 6d": 3, "the rest": 4}}, "ground_state": {"method": "r²SCAN+rVV10", "program": "our DFT code", "energy_above_hull_meV_per_atom": 82, "magnetic_order": "antiferromagnetic"}, "notes_on_the_results": {"notes": ["Part of Np 6d lies far down, among the s bands, which pull its lower mark down to −12.0 eV, and can pull its centre too, which comes out at −4.26 eV, so neither is given as a value.", "The highest energy at which Rb 4p holds most of the states is −10.26 eV, and the next band begins 6.50 eV above that."]}, "run_times": {"this_property": ["Our DFT code, r²SCAN+rVV10 single point with density of states (22 atoms, 60 k-points, 320-point k-mesh for the density of states, spin-polarised): 7.4 min on 16 vCPUs (Intel Xeon)."]}}